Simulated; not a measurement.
{"formula": "Ge2As2Te5", "space_group": "P-3m1", "property": "point defect", "of": {"defect": "Te vacancy", "site": ["Te", "2d", "1/3", "2/3", 0.4103]}, "method": {"name": "r²SCAN+rVV10 supercell at one k-point, searched from several starting structures in PBEsol, corrected for its size, and set against HSE06's band edges", "program": "VASP 6.6.1, with our DFT code for the band edges and the permittivity, and pydefect 0.10.1 for the correction", "known_error": "Seven anion vacancies' levels were 0.6 eV from measured ones on average; formation energies were 0.5 eV off for Schottky and Frenkel pairs, nearly all in halides, and a like calculation of neutral oxygen vacancies was 0.8 eV off."}, "notes": ["The remaining notes are on the crystal's structure and ground state.", "The ground state's two gaps alone don't show whether spin–orbit coupling has inverted the bands.", "With spin–orbit coupling a gap in r²SCAN+rVV10 is usually too narrow, unless the bands are inverted, so it needn't be nearer the real one than the gap without."], "caution": "Some of these results are doubtful; see the notes after them.", "values": {"host_band_gap_eV": 0.48, "stable_charges": [2, 1, 0], "further_charges_may_be_stable": true, "transition_levels": [{"charges": "+2/+1", "above_valence_band_eV": 0.06, "below_conduction_band_eV": 0.42}, {"charges": "+1/0", "above_valence_band_eV": 0.35, "below_conduction_band_eV": 0.13}], "formation_energy_with_fermi_level_at_valence_band_top_eV": {"+2": 0.64, "+1": 0.69, "0": 1.04}, "formation_energy_with_fermi_level_in_mid_gap_eV": 0.93, "growth_for_these_energies": {"favours_the_defect": "most", "chemical_potentials_from_elements_at_0_K_eV": {"Te": 0.0}, "in_equilibrium_with": ["the phases into which the crystal would decompose, in its place", "solid GeAs₂ from the Materials Project", "solid GeTe from Alexandria"]}, "unpaired_electrons": {"+2": 0, "+1": 1, "0": 0}}, "structure": {"cell": {"a": 4.117, "c": 16.731}, "sites": [["Ge", "2d", "1/3", "2/3", 0.1054], ["As", "2c", 0, 0, 0.3182], ["Te", "1a", 0, 0, 0], ["Te", "2d", "1/3", "2/3", 0.4103], ["Te", "2d", "1/3", "2/3", 0.7925]], "relaxed_in": "r²SCAN+rVV10", "starting_structure": "a calculated one from the Materials Project"}, "ground_state": {"method": "r²SCAN+rVV10", "program": "our DFT code", "energy_above_hull_meV_per_atom": 30, "magnetic_order": "none"}, "notes_on_the_results": {"notes": ["Charges from +2 to 0 were calculated, in a supercell of 63 atoms whose images lie 10.9 Å apart. There, at one mean-value k-point, away from Γ, VASP relaxed nine defect structures with PBEsol, and then, with r²SCAN+rVV10, the best at each charge that the defect held. A relaxation stops, often at its first step in the second functional, once it is predicted to gain under 4 meV more in the first or 8 meV in the second, and that gain is counted. One that runs out of steps may have up to 50 meV left. The size correction (after Kumagai and Oba) uses a static permittivity taken as 96 to over 200 by axis. In our DFT code's perturbation theory with r²SCAN a polar vibration is imaginary, at 83i cm⁻¹, perhaps only for want of k-points, and that vibration is taken as real and very soft. That functional gives this crystal a direct gap of only 0.40 eV, so the permittivity is a rough one, from a coarse k-mesh that avoids the points of high symmetry. Of three sites it is on the one that is lowest at a charge of +2, by 0.33 and 0.41 eV in PBEsol. Its other charges were started only there, and on another site its levels may differ.", "Aligned by the mean electrostatic potential, HSE06's valence-band top lies 0.09 eV below r²SCAN+rVV10's, and its conduction-band bottom 0.12 eV above r²SCAN+rVV10's, whose gap is 0.27 eV with the supercell's settings. These values leave out spin–orbit coupling, which narrows the ground state's gap by 0.11 eV. Unless it is said below, a deep level stays put while those edges move, so its depth changes by that edge's shift.", "At a charge of +2, its 3 nearest As (at first 2.83 Å away) move about 0.25 Å outwards. At a charge of +1, with one unpaired electron and 40% of the atoms' spin on one As, its 3 nearest As (at first 2.83 Å away) move by up to 0.3 Å outwards and 0.1 Å inwards. At a charge of 0, its 3 nearest As (at first 2.83 Å away) move by up to 0.3 Å outwards and 0.4 Å inwards.", "These energies put the crystal 30 meV per atom above its competing phases of other formulas, which is within the functional's error, so it is taken as level with them, which narrows the chemical potentials' range or fixes them.", "No run was made at a negative charge, since the search stops where PBEsol shows no level of the defect's own for more electrons, so such a state isn't ruled out. That near the valence-band top, and at so high a charge, (+2/+1) may not lie in the gap at all, given the error of the correction for the cell's size.", "The level (+2/+1) lies inside r²SCAN's own valence band, and would leave the gap if it moved with that edge to HSE06's.", "The remaining notes are on the crystal's structure and ground state.", "In r²SCAN+rVV10, a gap as narrow as this crystal's is often half the real one, or less."]}, "run_times": {"this_property": ["Our DFT code, r²SCAN single point, 2 runs (9 atoms): 8 s (72 k-points) and 12 s (225 k-points) on 4 vCPUs (AMD EPYC).", "Our DFT code, r²SCAN single point with band energies, 2 runs (9 atoms, 144 k-points): 7 s (bands at 101 k-points) and 8 s (bands at 96 k-points) on 16 vCPUs (AMD EPYC).", "Our DFT code, r²SCAN single point with band energies, 3 runs (9 atoms): from 8 s (98 k-points, bands at 4 k-points) to 14 s (144 k-points, bands at 36 k-points) on 4 vCPUs (AMD EPYC), summing to 34 s.", "Our DFT code, HSE06 single point with band energies, 4 runs (9 atoms, 98 k-points): from 2.8 min (bands at 7 k-points) to 5.6 min (bands at 20 k-points) on 16 vCPUs (AMD EPYC), summing to 18 min.", "Our DFT code, r²SCAN DFPT permittivity and Born charges with their ground state (9 atoms, 36 k-points): 8.5 min on 4 vCPUs (AMD EPYC).", "Our DFT code, r²SCAN DFPT Γ-point phonons with their ground state (9 atoms, 36 k-points): 7.0 min on 16 vCPUs (Intel Xeon).", "pydefect, finite-size charge corrections, 8 runs: 2 to 3 s each on 4 vCPUs (AMD EPYC), summing to 21 s.", "Its runs, timed or not, include those on the perfect crystal, and any on an element, but not those behind its hull of competing phases."]}}